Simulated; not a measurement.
{"formula": "Sr2Pd4ZnSb3", "space_group": "P-4m2", "property": "optical response and colour of a metal", "method": {"name": "r²SCAN", "program": "dft", "known_error": "In our tests on 21 metals, its reflectance near 633 nm missed the measured one by 4 percentage points in the median, but by 19 to 28 in copper, TiN and AuAl₂, and in an earlier test by 38 in VN."}, "notes": ["The spectrum is that of independent particles, without local fields or spin–orbit coupling. The free electrons' damping isn't calculated, but taken as 0.1 eV. The transitions between bands are smeared by 0.1 eV, and their lifetimes, which would smooth peaks and dips, are left out.", "A reflectance is a flat surface's at normal incidence, and the colour is that of its mirror reflection in daylight. They and ε are means over polarisations. The film is free-standing and has that mean ε, and the sunlight is AM1.5G. The sphere is far smaller than the wavelength, and a value for a range is a mean over photon energy.", "The lowest plasmon is taken as the first energy at which ε₁ rises through zero with an ε₂ under 2, or under 5 if that zero is sharp. The strongest peak of energy loss can lie far higher. Over 8 eV ε₁ often grazes zero, so the plasmon can be many eV wide, and another zero could have counted. Its energy hasn't been tested against measurement."], "values": {"unscreened_plasma_energy_of_free_electrons_eV": 4.22, "least_unscreened_plasma_energy_over_polarisations_eV": 3.25, "polarisation_of_plasmon_and_onset": "across c", "lowest_plasmon_eV": 12.25, "interband_onset_eV": null, "reflectance_percent": {"450 nm": 38, "550 nm": 55, "633 nm": 56, "650 nm": 56}, "permittivity_at_633_nm": {"ε1": -5.1, "ε2": 11}, "interband_ε2": {"0.5 eV": 53, "0.75 eV": 24, "1 eV": 21, "1.25 eV": 22, "1.5 eV": 19, "2 eV": 11, "3 eV": 6.3, "5 eV": 6.3}, "plasmonic_quality_−ε1/ε2_at_633_nm": 0.46, "colour_CIELAB": {"L*": 78, "a*": -2, "b*": 16, "C*": 17}, "sunlight_absorbed_by_an_opaque_piece_percent": 42, "daylight_through_a_10_nm_film_percent": 45, "width_of_hyperbolic_range_eV": 0.0, "absorption_of_a_small_sphere_in_water_um2_per_um3": {"400 to 700 nm": 31, "700 to 1350 nm": 7.2}, "mean_interband_ε2_from_800_to_2500_nm": 24}, "structure": {"cell": {"a": 4.61, "c": 10.538}, "sites": [["Sr", "2g", 0, 0.5, 0.2466], ["Pd", "1a", 0, 0, 0], ["Pd", "1b", 0.5, 0.5, 0], ["Pd", "2g", 0, 0.5, 0.6176], ["Zn", "1c", 0.5, 0.5, 0.5], ["Sb", "1d", 0, 0, 0.5], ["Sb", "2g", 0, 0.5, 0.8686]], "relaxed_in": "r²SCAN", "starting_structure": "a calculated one from the Alexandria database"}, "ground_state": {"method": "r²SCAN", "program": "dft", "energy_above_hull_meV_per_atom": 20, "magnetic_order": "none"}, "notes_on_the_results": {"notes": ["The free electrons' plasma energy is 4.22 eV (4.6 across c and 3.3 along c). The plasmon is given for light polarised across c, where the crystal conducts best. That polarisation's ε₁ first rises through zero at 2.39 eV, but with an ε₂ of 7.9 that is too damped to count as a plasmon. The lowest zero that is sharp, or has little loss, is the plasmon at 12.25 eV. By axis, the lowest plasmons are: none under 8 eV (a zero at 2.39 eV is too damped) across c and 2.87 eV along c.", "For light polarised across c, the ε₂ of the transitions between bands is already over 1 at 0.3 eV, the lowest energy that is looked at, so no onset is given. A clear window, in which it stays under 1 just above the plasmon, is looked for only where the plasmon lies under 5 eV.", "At 633 nm, by axis, ε is −1.8 + 12i across c and −12 + 9.9i along c. Depending on the polarisation, it reflects 48% across c and 71% along c, a contrast of 23 points.", "Between 0.5 and 5 eV, a small sphere of it in water absorbs with its most prominent peak at 2.65 eV, where its cross-section for each volume is 50 μm² per μm³ and ε is −2.6 + 2.8i for the polarisation that absorbs most. The sphere's plasmon needs ε₁ near −3.5 and a small ε₂.", "From 5.23 eV to 5.80 eV, ε₁ is negative for one polarisation and positive for another, and that is the widest of several such stretches. But to count as hyperbolic it has to be larger in size than ε₂ in both, and no such range is 0.05 eV wide. Within that stretch it comes nearest at 5.50 eV, where ε is 0.36 + 5.5i across c and −0.37 + 5.6i along c."]}, "run_times": {"this_property": ["r²SCAN single point with independent-particle optics (10 atoms, 256 k-points, 128-point k-mesh for the optics, 171 bands, k·p interpolation between the k-points): 2.5 min on 4 vCPUs (AMD EPYC)."]}}